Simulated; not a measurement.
{"formula": "CsTh2(PO4)3", "space_group": "C2/c", "property": "Seebeck coefficient against doping and temperature", "of": {"carriers": "electrons"}, "method": {"name": "Boltzmann equation at a constant relaxation time, on r²SCAN's bands with spin–orbit coupling", "program": "The DFT code and BoltzTraP2 26.3.1", "known_error": "In our only tests with gaps over 1 eV in r²SCAN, on three oxides and TiCoSb, whose gaps reach 2.2 eV, it fell short of all 14 measured coefficients, typically by a third. Our checks add no k-points between the lines that a note describes, so a value can occasionally be off by several times what they show, above all where many bands cross near an edge, as in a supercell."}, "notes": ["Each mass is that of one parabolic band with as many electrons and the same conductivity or Seebeck coefficient.", "The values without an axis are for grains of all orientations side by side. In so low a symmetry the axes are the conductivity's principal ones, which are found anew at each doping and temperature.", "While one sign of carrier conducts, the coefficient depends on how the relaxation time changes with energy, and not on its length. The second set of values has scattering in proportion to the density of states, which in doped crystals missed measurements by more, nearly always falling short, and sometimes had the wrong sign.", "Doping only moves the Fermi level in the static crystal's bands, which is crude at 10²¹ per cm³. Phonon drag and polarons are left out, and whether the crystal can be so doped or so heated isn't calculated.", "The remaining notes are on the crystal's structure and ground state.", "The gap in r²SCAN is typically 20 to 30% too narrow, by our tests."], "caution": "Some of these results are doubtful; see the notes after them.", "structure": {"cell": {"a": 17.996, "b": 6.992, "c": 8.189, "beta": 103.22}, "sites": [["Cs", "4e", 0, 0.0879, 0.25], ["Th", "8f", 0.155, 0.4065, 0.0318], ["P", "4e", 0, 0.5889, 0.25], ["P", "8f", 0.1929, 0.0918, 0.6791], ["O", "8f", 0.0275, 0.2937, 0.9108], ["O", "8f", 0.0718, 0.4694, 0.2428], ["O", "8f", 0.1473, 0.0931, 0.1445], ["O", "8f", 0.156, 0.2563, 0.5681], ["O", "8f", 0.2044, 0.1521, 0.8671], ["O", "8f", 0.2229, 0.4466, 0.3304]], "relaxed_in": "r²SCAN", "starting_structure": "a calculated one from the Materials Project"}, "values": {"net_doping_per_cm3": [1e+18, 1e+19, 1e+20, 1e+21], "seebeck_coefficient_microvolt_per_K": {"300 K": [-787, -588, -390, -188], "600 K": [-823, -624, -426, -225], "900 K": [-849, -651, -452, -252]}, "seebeck_coefficient_with_scattering_by_density_of_states_microvolt_per_K": {"300 K": [-814, -616, -417, -218], "600 K": [-837, -639, -440, -238], "900 K": [-853, -654, -455, -254]}, "seebeck_coefficient_by_axis_microvolt_per_K": {"best conducting": {"300 K": [-789, -591, -392, -193], "600 K": [-829, -631, -432, -232], "900 K": [-856, -658, -459, -260]}, "second": {"300 K": [-803, -604, -406, -204], "600 K": [-829, -631, -432, -230], "900 K": [-849, -650, -452, -251]}, "third": {"300 K": [-759, -560, -361, -152], "600 K": [-791, -593, -394, -191], "900 K": [-825, -626, -428, -228]}}, "conductivity_over_relaxation_time_1e18_per_ohm_m_s": {"300 K": [0.00053, 0.0053, 0.053, 0.48], "600 K": [0.00032, 0.0032, 0.032, 0.3], "900 K": [0.00022, 0.0022, 0.022, 0.2]}, "conductivity_over_relaxation_time_by_axis_1e18_per_ohm_m_s": {"best conducting": {"300 K": [0.00079, 0.0079, 0.078, 0.71], "600 K": [0.00049, 0.0049, 0.049, 0.46], "900 K": [0.00035, 0.0034, 0.034, 0.33]}, "second": {"300 K": [0.00047, 0.0047, 0.047, 0.44], "600 K": [0.00031, 0.0031, 0.031, 0.29], "900 K": [0.00021, 0.0021, 0.021, 0.2]}, "third": {"300 K": [0.00034, 0.0034, 0.034, 0.29], "600 K": [0.00016, 0.0016, 0.016, 0.14], "900 K": [9.5e-05, 0.00095, 0.0094, 0.086]}}, "fermi_level_above_the_conduction_band_bottom_eV": {"300 K": [-0.21, -0.15, -0.09, -0.02], "600 K": [-0.44, -0.32, -0.2, -0.08], "900 K": [-0.69, -0.51, -0.33, -0.15]}, "conductivity_mass_in_electron_masses": {"300 K": [53, 53, 53, 59], "600 K": [88, 88, 89, 95], "900 K": [130, 130, 130, 140]}, "seebeck_mass_in_electron_masses": {"300 K": [9.7, 9.7, 9.6, 8.7], "600 K": [6.4, 6.4, 6.4, 5.9], "900 K": [5.2, 5.2, 5.2, 5.0]}, "highest_power_factor_over_relaxation_time_1e10_W_per_m_K2_s": {"300 K": 1.7, "600 K": 1.5, "900 K": 1.3}, "doping_at_that_power_factor_per_cm3": {"300 K": 9e+20, "600 K": 1e+21, "900 K": 1e+21}, "seebeck_coefficient_at_that_power_factor_microvolt_per_K": {"300 K": -195, "600 K": -225, "900 K": -252}, "gap_of_these_bands_eV": 5.23}, "ground_state": {"method": "r²SCAN", "program": "dft", "energy_above_hull_meV_per_atom": 0, "magnetic_order": "none"}, "notes_on_the_results": {"notes": ["The electrons are so heavy that they may hop rather than move in bands, which the calculation assumes.", "The bands have a gap of 5.23 eV, against a gap of 5.24 eV without spin–orbit coupling. r²SCAN puts empty f bands too low and filled ones too high, so these results would be unreliable if the narrow f bands of Th lay near a band edge, which this calculation doesn't tell.", "Within 0.3 eV of their bottom, the conduction bands have minima at the zone-boundary point k = (1, 0, 0) (one valley), at the zone-boundary point k = (1, 0, −0.5) (one valley, 0.03 eV higher), at the zone-boundary point k = (0.5, 0.5, −0.5) (one valley, 0.10 eV higher), at the zone-boundary point k = (0.5, 0.5, 0) (one valley, 0.15 eV higher) and further off at other points. Here k is in the reciprocal axes of the conventional cell. Valleys with a barrier of under 15 meV between them count as one. Where two bands cross, the interpolation can make the crossing look like a valley.", "The sums count the calculated bands' states within 1.2 eV of the band edges, with BoltzTraP2's limit on the Fermi function's argument (fd._FD_XMAX) set to 60. For the second set, our script finds the mean squared velocity at each energy in bins of 0.005 meV, on up to eight randomly shifted k-meshes.", "BoltzTraP2 interpolated the bands from 390 k-points that symmetry leaves distinct, and misses further points near the edges by about 1 meV. The crystal's lattice planes lie up to 8.8 Å apart, so each k-point near a band edge was put on a line of 16 across the zone, at right angles to those planes. As a check, the sums were repeated with lines of half as many, and with a Fourier series that is smoother from one line to the next, each time with other random shifts. That changes the given tables of Seebeck coefficients and conductivities by 2% or less, with a coefficient's size taken as at least 86 μV/K and at most 500.", "The highest power factor is sought among the dopings of 10¹⁷ to 10²¹ per cm³ that give the coefficient the carriers' own sign, and leave the Fermi level within 0.5 eV of the gap. At 600 and 900 K it is still rising at one of those limits."]}, "run_times": {"this_property": ["r²SCAN+SOC single point with band energies, 2 runs (36 atoms, 30 k-points): 33 s (bands at 31 k-points) and 2.1 min (bands at 67 k-points) on 16 vCPUs.", "r²SCAN+SOC single point with band energies, 3 runs (36 atoms, 30 k-points): from 2.4 min to 7.0 min (both of those: bands at 111 k-points) on 16 vCPUs (Intel Xeon), summing to 12 min.", "BoltzTraP2, band interpolation and Boltzmann transport, 3 runs (36 atoms, 45 bands): from 26 s (200 irreducible k-points) to 29 s (390 irreducible k-points) on 4 vCPUs (Intel Xeon), summing to 83 s.", "BoltzTraP2, band interpolation and search for valleys (36 atoms, 45 bands, 62 irreducible k-points): 1 s on 4 vCPUs (AMD EPYC).", "Together these used 4.1 vCPU-hours."]}}